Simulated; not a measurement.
{"formula": "MgHf4Se8", "space_group": "C2/m", "property": "electric field gradients and quadrupole couplings", "method": {"name": "r²SCAN", "program": "dft", "known_error": "In our tests on 74 crystals, 83 quadrupole couplings of various elements lay typically 10% from the measured ones, and within 25% four times in five, though small ones can be far off."}, "notes": ["The gradients are for atoms at rest. Vzz is the tensor's principal value of largest size. A coupling is the size of eQVzz/h, for the isotope's tabulated quadrupole moment Q (Stone, IAEA, INDC(NDS)-0833, 2021). A site's number counts its element's sites in the structure's order.", "Spin–orbit coupling is left out, which can move the gradients at and beside Hf. In our tests it moved some heavy elements' by next to nothing, and Bi's in Bi₂Se₃ by over half."], "caution": "Some of these results are doubtful; see the notes after them.", "values": {"sites": {"Mg": {"Vzz_1e21_V_per_m2": -0.7, "asymmetry": 0.04, "Vzz_axis": "at 52° to its shortest bond (to Se)", "isotope": "25Mg", "quadrupole_coupling_size_MHz": 3.37, "highest_NQR_line_MHz": 1.01}, "Hf1": {"Vzz_1e21_V_per_m2": -7.95, "asymmetry": 0.5, "isotope": "177Hf", "quadrupole_coupling_size_MHz": 648, "highest_NQR_line_MHz": 135}, "Hf2": {"Vzz_1e21_V_per_m2": -8.64, "asymmetry": 0.29, "isotope": "177Hf", "quadrupole_coupling_size_MHz": 704, "highest_NQR_line_MHz": 150}, "Se1": {"Vzz_1e21_V_per_m2": 3.84, "asymmetry": 0.57}, "Se2": {"Vzz_1e21_V_per_m2": 1.11, "asymmetry": 0.93}, "Se3": {"Vzz_1e21_V_per_m2": 3.48, "asymmetry": 0.98}}}, "structure": {"cell": {"a": 12.924, "b": 7.48, "c": 9.118, "beta": 134.52}, "sites": [["Mg", "2a", 0, 0, 0], ["Hf", "4h", 0, 0.2599, 0.5], ["Hf", "4i", 0.2599, 0, 0.513], ["Se", "4i", 0.0334, 0, 0.7365], ["Se", "4i", 0.4572, 0, 0.2479], ["Se", "8j", 0.2107, 0.2483, 0.2515]], "relaxed_in": "r²SCAN", "starting_structure": "a calculated one from the Alexandria database"}, "ground_state": {"method": "r²SCAN", "program": "dft", "energy_above_hull_meV_per_atom": 6, "magnetic_order": "none"}, "notes_on_the_results": {"notes": ["At Hf1, Hf2, Se1, Se2 and Se3, a coarser mesh of k-points may change the gradient by up to a quarter, or by 0.04 × 10²¹ V/m² where it is small.", "Where the asymmetry is near 1, Vzz's sign and axis say little."]}, "run_times": {"this_property": ["r²SCAN single point with electric field gradients, 2 runs (13 atoms): 19 s (288 k-points) and 37 s (648 k-points) on 16 vCPUs (AMD EPYC)."]}}